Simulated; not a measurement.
{"formula": "Sc8MgIr2", "space_group": "C2/m", "property": "plasma frequency and Fermi velocity", "method": {"name": "r²SCAN", "program": "The DFT code and BoltzTraP2 26.3.1", "known_error": "In our tests on 28 metals, its plasma frequencies missed the measured ones by 13% in the median and were mostly too high, most of all in the magnets Fe and FeSn, at 1.7 and 2.6 times the measured."}, "notes": ["BoltzTraP2 interpolated the bands from 2482 irreducible k-points. The sums over the Fermi surface are at 300 K, without spin–orbit coupling. The plasma frequency is Drude's, unscreened. All electrons are taken to have one mean free path λ, which isn't calculated. Correlations that make electrons heavier are left out.", "These are the figures of the magnetic order that is given, and can change much with that order."], "caution": "The crystal's structure or ground state is in some doubt; see the notes after the results.", "structure": {"cell": {"a": 16.592, "b": 4.579, "c": 6.811, "beta": 109.77}, "sites": [["Sc", "4i", 0.0992, 0, 0.4846], ["Sc", "4i", 0.1775, 0, 0.9547], ["Sc", "4i", 0.3019, 0, 0.6903], ["Sc", "4i", 0.4617, 0, 0.2448], ["Mg", "2a", 0, 0, 0], ["Ir", "4i", 0.3111, 0, 0.3061]], "relaxed_in": "r²SCAN", "starting_structure": "a calculated one from the Alexandria database"}, "values": {"plasma_frequency_eV": 1.49, "rms_fermi_velocity_1e5_m_per_s": 1.51, "resistivity_times_mean_free_path_1e-16_ohm_m2": 36.8, "lowest_plasma_frequency_eV": 1.16, "highest_plasma_frequency_eV": 1.72, "resistivity_times_mean_free_path_along_best_axis_1e-16_ohm_m2": 27.9, "resistivity_times_mean_free_path_along_worst_axis_1e-16_ohm_m2": 55.0}, "ground_state": {"method": "r²SCAN", "program": "dft", "energy_above_hull_meV_per_atom": 76, "magnetic_order": "antiferromagnetic"}, "notes_on_the_results": {"notes": ["The plasma frequency is 1.72 eV along b, 1.53 along c and 1.16 normal to the bc plane, with a root mean square of 1.49. On their own k-mesh, these sums have 0.82 states per eV and atom at the Fermi level.", "The resistivity times λ is 27.9 × 10⁻¹⁶ Ω m² along b, 36.3 at 4° from c and 55.0 at 4° from the normal to the bc plane, with a harmonic mean of 36.8.", "The remaining notes are on the crystal's structure and ground state.", "DFT often gives a metal weak moments that the real one lacks, so this one's may not be real."]}, "run_times": {"this_property": ["r²SCAN single point with band energies, 16 runs (22 atoms, 216 k-points, spin-polarised): from 69 s (bands at 53 k-points) to 5.1 min (bands at 320 k-points) on 16 vCPUs, summing to 38 min.", "BoltzTraP2, band interpolation and Boltzmann transport, 5 runs (22 atoms): from 4 s (26 bands, 53 irreducible k-points) to 44 s (28 bands, 2,482 irreducible k-points) on 4 vCPUs (AMD EPYC), summing to 66 s.", "Together these used 10 vCPU-hours."]}}